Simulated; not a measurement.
{"formula": "CoAu4Zn5", "space_group": "P4/mmm", "property": "Bader charges", "method": {"name": "r²SCAN, with Bader's analysis of the density", "program": "our DFT code", "known_error": "In our tests on over 100 crystals, our DFT code's and VASP's mean charges of an element differed by 0.01 e in the median, and by about 0.3 e at most, in perchlorates, where our DFT code's match a calculation with all the electrons."}, "notes": ["Sites are numbered by element in the order of the structure's list, and are given only where an element's atoms differ by 0.05 e or more.", "A Bader charge is not an oxidation state: in a salt it's usually smaller, and in an alloy it also counts how the atoms share the space.", "Our own script averages the atoms' charges, and gives any maximum of the density on a bond between two like atoms of a non-metal or metalloid to those atoms.", "Electrons between the atoms, as in an electride, count as an atom's unless the density has a maximum there.", "The values leave out spin–orbit coupling.", "The remaining notes are on the crystal's structure and ground state.", "r²SCAN puts the magnetic metals Cr, Fe and Co too low in energy beside many of their compounds, so one that has been made can seem unstable, most of all where that element is among its competing phases.", "r²SCAN can give a metal moments that are too large, or that the real one lacks, and can choose the wrong order."], "structure": {"cell": {"a": 3.119, "c": 15.353}, "sites": [["Co", "1a", 0, 0, 0], ["Au", "2g", 0, 0, 0.1879], ["Au", "2g", 0, 0, 0.395], ["Zn", "1d", 0.5, 0.5, 0.5], ["Zn", "2h", 0.5, 0.5, 0.0844], ["Zn", "2h", 0.5, 0.5, 0.2921]], "relaxed_in": "r²SCAN", "starting_structure": "a calculated one from the Alexandria database"}, "values": {"mean_charges_e": {"Co": 0.01, "Au": -0.64, "Zn": 0.51}, "charges_of_unlike_sites_e": {"Zn1": 0.62, "Zn2": 0.34, "Zn3": 0.62}, "mean_basin_volumes_Å3": {"Co": 12.8, "Au": 19.8, "Zn": 11.5}}, "ground_state": {"method": "r²SCAN", "program": "our DFT code", "energy_above_hull_meV_per_atom": 32, "magnetic_order": "antiferromagnetic"}, "run_times": {"this_property": ["Our DFT code, r²SCAN single point with Bader charges (20 atoms, 288 k-points, spin-polarised): 45 s on 16 vCPUs (AMD EPYC)."]}}